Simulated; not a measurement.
{"formula": "AgScMo2O8", "space_group": "P-3m1", "property": "lattice thermal conductivity", "of": {"temperature_K": 300}, "method": {"name": "harmonic phonons by finite displacements in r²SCAN", "program": "Our DFT code for the forces and phonopy 4.13 for the interpolation, with our own scripts for the force constants and sums", "known_error": "In our tests of r²SCAN, 11 of 136 crystals with a measured structure had an imaginary mode, and in 7 crystals whose lowest mode was at 20i to 73i cm⁻¹, VASP's lay within 9 cm⁻¹ of it."}, "notes": ["The remaining notes are on the crystal's structure and ground state.", "r²SCAN puts Cu's and Ag's filled d levels too high, so such a compound's gap is typically 0.8 to 1.5 eV too narrow, and can close."], "caution": "Some of these results are doubtful; see the notes after them.", "values": {"conductivity_W_per_m_K": null}, "structure": {"cell": {"a": 5.808, "c": 6.399}, "sites": [["Ag", "1a", 0, 0, 0], ["Sc", "1b", 0, 0, 0.5], ["Mo", "2d", "1/3", "2/3", 0.2128], ["O", "2d", "1/3", "2/3", 0.9452], ["O", "6i", 0.1648, 0.8352, 0.3014]], "relaxed_in": "r²SCAN", "starting_structure": "a calculated one from the Alexandria database"}, "ground_state": {"method": "r²SCAN", "program": "our DFT code", "energy_above_hull_meV_per_atom": 24, "magnetic_order": "none"}, "notes_on_the_results": {"notes": ["No conductivity was calculated, since the Boltzmann equation needs every phonon to be real.", "There are imaginary modes at 2 of the 4 wavevectors that were calculated. The lowest calculated mode is 41i cm⁻¹ at Γ. It has 88% of its kinetic energy on O and 12% on Mo. O moves furthest. So the crystal would distort at 0 K, unless zero-point motion prevents it. Heat can make such a structure stable, which harmonic phonons can't show."]}, "run_times": {"this_property": ["Our DFT code, r²SCAN single point (12 atoms, 144 k-points): 10 s on 4 vCPUs (AMD EPYC).", "Our DFT code, r²SCAN single point, 41 runs: from 10 s (12 atoms, 144 k-points) to 26 s (24 atoms, 72 k-points) on 16 vCPUs (AMD EPYC), summing to 12 min.", "Our DFT code, r²SCAN DFPT permittivity and Born charges with their ground state (12 atoms, 4×4×4 k-mesh, further k-points of its own for the field's response): 9 s on 16 vCPUs (AMD EPYC).", "phonopy, phonon spectrum and thermal properties from given force constants (12 atoms): 8 s on 4 vCPUs (Intel Xeon).", "phonopy, phonon density of states from given force constants (12 atoms): 4 s on 4 vCPUs (Intel Xeon).", "Together these used 3.2 vCPU-hours."]}}